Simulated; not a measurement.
{"formula": "CsAg5Te3", "space_group": "P4_2/mnm", "property": "point defect", "of": {"defect": "Nd on Ag's site", "site": ["Ag", "4g", 0.1802, 0.8198, 0]}, "method": {"name": "HSE06 supercell at one k-point, with the atoms held where r²SCAN+rVV10 left them after a search in PBEsol, and corrected for its size, with the 4f electrons of Nd held in the core, as many as Nd³⁺ has", "program": "VASP 6.6.1, with our DFT code for the band gap and the permittivities, and pydefect 0.10.1 for the correction", "known_error": "This sort of defect wasn't checked systematically, but donors' levels deeper than 0.1 eV were 0.3 eV from measured ones on average, and anion vacancies' 0.5 eV; any level at which the 4f shell of Nd gains or loses an electron is missing, and so is any charge that needs one."}, "notes": ["Only the nearest neighbours are listed, so longer bonds may be left out.", "A shallow level's depth isn't the hybrid's own, since the model takes its mass and permittivity from the study in r²SCAN.", "The remaining notes are on the crystal's structure and ground state.", "The ground state's band edges weren't searched for again with spin–orbit coupling, so its gap with that may be too wide. The ground state's two gaps alone don't show whether spin–orbit coupling has inverted the bands.", "r²SCAN+rVV10 puts Cu's and Ag's filled d levels too high, so such a compound's gap is typically 0.6 to 1.1 eV too narrow, and can close."], "caution": "Some of these results are doubtful; see the notes after them.", "values": {"host_band_gap_eV": 0.52, "stable_charges": [2, 1, 0], "further_charges_may_be_stable": true, "transition_levels": [{"charges": "+2/+1", "above_valence_band_eV": 0.48, "below_conduction_band_eV": 0.05, "kind": "shallow donor"}, {"charges": "+1/0", "above_valence_band_eV": 0.51, "below_conduction_band_eV": 0.01, "kind": "shallow donor"}]}, "structure": {"cell": {"a": 14.619, "c": 4.547}, "sites": [["Cs", "4f", 0.1114, 0.1114, 0], ["Ag", "4g", 0.1802, 0.8198, 0], ["Ag", "8i", 0.0143, 0.3977, 0], ["Ag", "8i", 0.211, 0.415, 0], ["Te", "4f", 0.3998, 0.3998, 0], ["Te", "8i", 0.1765, 0.6146, 0]], "relaxed_in": "r²SCAN+rVV10", "starting_structure": "a measured one from the Crystallography Open Database"}, "ground_state": {"method": "r²SCAN+rVV10", "program": "our DFT code", "energy_above_hull_meV_per_atom": 0, "magnetic_order": "none"}, "notes_on_the_results": {"notes": ["Charges from +2 to 0 were calculated, in a supercell of 108 atoms whose images lie 13.6 Å apart. There, at one mean-value k-point, away from Γ, VASP relaxed ten defect structures with PBEsol, and then, with r²SCAN+rVV10, the best at each charge that the defect held. A relaxation stops, often at its first step in the second functional, once it is predicted to gain under 4 meV more in the first or 8 meV in the second, and that gain is counted. One that runs out of steps may have up to 50 meV left. The size correction (after Kumagai and Oba) uses a static permittivity taken as 15.7 to 19.2 by axis. In our DFT code's perturbation theory with r²SCAN a polar vibration is too near zero in frequency to fix the permittivity, and that vibration is taken as real and very soft. That functional gives this crystal a direct gap of only 0.20 eV, so the permittivity is a rough one, from a coarse k-mesh that avoids the points of high symmetry. Of three sites it is on the one that is lowest at a charge of +2, by 0.22 and 0.23 eV in PBEsol. Its other charges were started only there, and on another site its levels may differ.", "VASP then ran HSE06 on two of the defect's structures and on the perfect cell, with the atoms held. Those are the states that were stable in r²SCAN or might become so, and the hybrid hasn't tested any other charge. The valence-band top is the perfect cell's highest level, moved by r²SCAN's step from its k-point to the true top, and the gap of 0.5 eV is HSE06's by our DFT code. These values leave out spin–orbit coupling, which narrows the ground state's gap by 0.09 eV.", "As the Fermi level rises through the gap, the defect's charge goes from +2 to +1, then 0. (+2/+1) is shallow: no deeper state of its electron was found, and a hydrogen-like model with a calculated band mass of 0.24 free-electron masses binds it by roughly 0.046 eV. (+1/0) is shallow: no deeper state of its electron was found, and a hydrogen-like model with a calculated band mass of 0.24 free-electron masses binds it by roughly 0.011 eV. No negative state was found to be stable in the gap.", "Counting from the valence-band top, the study from r²SCAN+rVV10's energies, in the same gap, has (+2/+1) shallow, about 0.046 eV from the conduction-band bottom by a hydrogen-like model; (+1/0) shallow, about 0.011 eV from the conduction-band bottom by a hydrogen-like model.", "At a charge of +2, it has 4 Te at 2.97 to 3.01 Å and 4 Ag at 3.39 Å, where Ag had 4 Te at 2.81 to 3.00 Å and 4 Ag at 3.10 Å.", "In HSE06 some of the charge is in a band at a charge of +1, so that state is left out.", "The 4f electrons of Nd are held in the core, so any band edge, level or trapping that they would bring is left out. No run was made at a negative charge, since the search stops where PBEsol shows no level of the defect's own for more electrons, so such a state isn't ruled out.", "These further numbers aren't settled. A state at a charge of +1 isn't counted, since some of the charge is in a band. If it is counted, then by HSE06's own states, at +2 and +1, (+2/+1) lies 0.12 eV inside the conduction band. The energy of so spread an electron depends on the cell. At its one k-point, the perfect crystal's lowest empty level lies 0.30 eV above the conduction-band bottom, and the electron gains up to 0.04 eV by exchange with itself."]}, "run_times": {"this_property": ["Our DFT code, r²SCAN single point (36 atoms, 12 k-points): 41 s on 4 vCPUs (AMD EPYC).", "Our DFT code, r²SCAN single point (36 atoms, 40 k-points): 25 s on 16 vCPUs (AMD EPYC).", "Our DFT code, r²SCAN single point with band energies, 2 runs (36 atoms, 32 k-points): 27 s (bands at 3 k-points) and 40 s (bands at 33 k-points) on 16 vCPUs.", "Our DFT code, HSE06 single point, 2 runs (36 atoms, 6 k-points): 3.0 to 3.5 min each on 32 vCPUs (Intel Xeon).", "Our DFT code, HSE06 single point with band energies (36 atoms, 6 k-points, bands at 3 k-points): 6.0 min on 32 vCPUs (Intel Xeon).", "Our DFT code, r²SCAN single point with band energies (36 atoms, 20 k-points, bands at 4 k-points): 49 s on 16 vCPUs (Intel Xeon).", "Our DFT code, r²SCAN DFPT permittivity and Born charges with their ground state (36 atoms, 12 k-points): 21 min on 16 vCPUs (AMD EPYC).", "Our DFT code, r²SCAN DFPT Γ-point phonons with their ground state (36 atoms, 12 k-points): 8.6 h on 16 vCPUs (Intel Xeon).", "pydefect, finite-size charge corrections, 9 runs: 2 to 3 s each on 4 vCPUs, summing to 22 s.", "Its runs, timed or not, include those on the perfect crystal, and the semilocal search for the defect's structures."]}}